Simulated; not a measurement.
{"formula": "BiCrO3", "space_group": "C2/c", "property": "infrared spectrum", "method": {"name": "r²SCAN+U (U = 1 eV on Cr), from the harmonic vibrations at Γ and the Born charges, with those charges from Berry phases, and with the electronic permittivity in HSE06", "program": "dft", "known_error": "In our tests of r²SCAN on 200 measured infrared and Raman lines of 41 crystals, half of the frequencies were within 1.6% and nine in ten within 7%, soft ones worst, but no intensity was compared with a measurement; none of those tests was on a magnet."}, "notes": ["By symmetry, the optical modes are 13Ag + 14Bg, seen in Raman spectra alone; and 15Au + 15Bu, seen in infrared spectra alone.", "Only a few kinds of bond are examined in naming a mode's motion, so it may also stretch others.", "The lines are at their harmonic, transverse frequencies. Stability away from Γ wasn't calculated. Intensities are areas, averaged over directions and for a mole of the formula as it's written. A relative one has the largest as 100, and is null where symmetry forbids the line. Brackets give the direction of the field that is absorbed. Only the main shares of the kinetic energy are given.", "The values leave out spin–orbit coupling.", "The remaining notes are on the crystal's structure and ground state.", "The measured crystal that matches it was made under high pressure, and may be only metastable at normal pressure.", "In our tests on oxides, the gap in r²SCAN with a U missed measured ones by 0.5 eV on average, and was about as often too wide as too narrow.", "With spin–orbit coupling a gap in r²SCAN+U is usually too narrow, so it needn't be nearer the real one than the gap without.", "r²SCAN+U can choose the wrong magnetic order, or give one to a crystal that really has none."], "caution": "Some of these results are doubtful; see the notes after them.", "values": {"infrared_active_lines": 30, "strongest_line_cm-1": 394, "its_intensity_km_per_mol": 769, "total_intensity_km_per_mol": 5193, "highest_polar_longitudinal_frequency_cm-1": 677, "lines": [{"frequency_cm-1": 58, "symmetry": "Ag", "relative_intensity": null, "raman_active": true, "kinetic_energy": "Bi 81%"}, {"frequency_cm-1": 66, "symmetry": "Bg", "relative_intensity": null, "raman_active": true, "kinetic_energy": "Bi 80%, O 18%"}, {"frequency_cm-1": 72, "symmetry": "Bu (⊥ b)", "relative_intensity": 17, "raman_active": false, "kinetic_energy": "Bi 80%"}, {"frequency_cm-1": 74, "symmetry": "Au (∥ b)", "relative_intensity": 6, "raman_active": false, "kinetic_energy": "Bi 92%"}, {"frequency_cm-1": 87, "symmetry": "Au (∥ b)", "relative_intensity": 1, "raman_active": false, "kinetic_energy": "Bi 80%"}, {"frequency_cm-1": 98, "symmetry": "Bg", "relative_intensity": null, "raman_active": true, "kinetic_energy": "Bi 89%"}, {"frequency_cm-1": 99, "symmetry": "Bu (⊥ b)", "relative_intensity": 29, "raman_active": false, "kinetic_energy": "O 53%, Cr 25%, Bi 23%"}, {"frequency_cm-1": 101, "symmetry": "Ag", "relative_intensity": null, "raman_active": true, "kinetic_energy": "Bi 97%"}, {"frequency_cm-1": 104, "symmetry": "Bg", "relative_intensity": null, "raman_active": true, "kinetic_energy": "Bi 97%"}, {"frequency_cm-1": 107, "symmetry": "Ag", "relative_intensity": null, "raman_active": true, "kinetic_energy": "Bi 96%"}, {"frequency_cm-1": 108, "symmetry": "Au (∥ b)", "relative_intensity": 24, "raman_active": false, "kinetic_energy": "O 45%, Bi 30%, Cr 24%"}, {"frequency_cm-1": 127, "symmetry": "Bg", "relative_intensity": null, "raman_active": true, "kinetic_energy": "O 79%"}, {"frequency_cm-1": 151, "symmetry": "Bu (⊥ b)", "relative_intensity": 34, "raman_active": false, "kinetic_energy": "Bi 42%, Cr 30%, O 28%"}, {"frequency_cm-1": 189, "symmetry": "Ag", "relative_intensity": null, "raman_active": true, "kinetic_energy": "O 70%, Bi 18%"}, {"frequency_cm-1": 219, "symmetry": "Au (∥ b)", "relative_intensity": 5, "raman_active": false, "kinetic_energy": "O 44%, Cr 40%, Bi 15%"}, {"frequency_cm-1": 241, "symmetry": "Bu (⊥ b)", "relative_intensity": 2, "raman_active": false, "kinetic_energy": "Cr 45%, O 44%"}, {"frequency_cm-1": 244, "symmetry": "Au (∥ b)", "relative_intensity": 0, "raman_active": false, "kinetic_energy": "O 63%, Cr 33%"}, {"frequency_cm-1": 247, "symmetry": "Bg", "relative_intensity": null, "raman_active": true, "kinetic_energy": "O 65%, Cr 29%"}, {"frequency_cm-1": 276, "symmetry": "Bg", "relative_intensity": null, "raman_active": true, "kinetic_energy": "Cr 64%, O 35%"}, {"frequency_cm-1": 276, "symmetry": "Bu (⊥ b)", "relative_intensity": 0, "raman_active": false, "kinetic_energy": "O 92%"}, {"frequency_cm-1": 282, "symmetry": "Ag", "relative_intensity": null, "raman_active": true, "kinetic_energy": "O 83%, Cr 16%"}, {"frequency_cm-1": 283, "symmetry": "Bg", "relative_intensity": null, "raman_active": true, "kinetic_energy": "O 67%, Cr 25%"}, {"frequency_cm-1": 290, "symmetry": "Bu (⊥ b)", "relative_intensity": 6, "raman_active": false, "kinetic_energy": "O 55%, Cr 42%"}, {"frequency_cm-1": 296, "symmetry": "Ag", "relative_intensity": null, "raman_active": true, "kinetic_energy": "O 62%, Cr 34%"}, {"frequency_cm-1": 308, "symmetry": "Au (∥ b)", "relative_intensity": 0, "raman_active": false, "kinetic_energy": "Cr 65%, O 32%"}, {"frequency_cm-1": 322, "symmetry": "Au (∥ b)", "relative_intensity": 11, "raman_active": false, "kinetic_energy": "O 71%, Cr 27%"}, {"frequency_cm-1": 348, "symmetry": "Ag", "relative_intensity": null, "raman_active": true, "kinetic_energy": "O 97%"}, {"frequency_cm-1": 350, "symmetry": "Bu (⊥ b)", "relative_intensity": 47, "raman_active": false, "kinetic_energy": "Cr 80%, O 18%"}, {"frequency_cm-1": 351, "symmetry": "Bu (⊥ b)", "relative_intensity": 18, "raman_active": false, "kinetic_energy": "O 74%, Cr 25%"}, {"frequency_cm-1": 356, "symmetry": "Bg", "relative_intensity": null, "raman_active": true, "kinetic_energy": "O 97%"}, {"frequency_cm-1": 360, "symmetry": "Au (∥ b)", "relative_intensity": 3, "raman_active": false, "kinetic_energy": "Cr 87%"}, {"frequency_cm-1": 364, "symmetry": "Bu (⊥ b)", "relative_intensity": 4, "raman_active": false, "kinetic_energy": "Cr 92%"}, {"frequency_cm-1": 364, "symmetry": "Au (∥ b)", "relative_intensity": 15, "raman_active": false, "kinetic_energy": "O 87%"}, {"frequency_cm-1": 369, "symmetry": "Bg", "relative_intensity": null, "raman_active": true, "kinetic_energy": "O 55%, Cr 43%"}, {"frequency_cm-1": 374, "symmetry": "Ag", "relative_intensity": null, "raman_active": true, "kinetic_energy": "O 91%"}, {"frequency_cm-1": 378, "symmetry": "Au (∥ b)", "relative_intensity": 51, "raman_active": false, "kinetic_energy": "O 58%, Cr 40%"}, {"frequency_cm-1": 379, "symmetry": "Bu (⊥ b)", "relative_intensity": 92, "raman_active": false, "kinetic_energy": "O 51%, Cr 49%"}, {"frequency_cm-1": 394, "symmetry": "Bu (⊥ b)", "relative_intensity": 100, "raman_active": false, "kinetic_energy": "O 65%, Cr 34%"}, {"frequency_cm-1": 404, "symmetry": "Bg", "relative_intensity": null, "raman_active": true, "kinetic_energy": "O 95%"}, {"frequency_cm-1": 404, "symmetry": "Au (∥ b)", "relative_intensity": 3, "raman_active": false, "kinetic_energy": "O 91%"}, {"frequency_cm-1": 407, "symmetry": "Ag", "relative_intensity": null, "raman_active": true, "kinetic_energy": "O 86%"}, {"frequency_cm-1": 432, "symmetry": "Ag", "relative_intensity": null, "raman_active": true, "kinetic_energy": "O 99%"}, {"frequency_cm-1": 468, "symmetry": "Bu (⊥ b)", "relative_intensity": 14, "raman_active": false, "kinetic_energy": "O 95%"}, {"frequency_cm-1": 482, "symmetry": "Au (∥ b)", "relative_intensity": 74, "raman_active": false, "kinetic_energy": "O 85%", "motion": "stretches Cr–O"}, {"frequency_cm-1": 504, "symmetry": "Bu (⊥ b)", "relative_intensity": 36, "raman_active": false, "kinetic_energy": "O 89%", "motion": "stretches Cr–O"}, {"frequency_cm-1": 510, "symmetry": "Bg", "relative_intensity": null, "raman_active": true, "kinetic_energy": "O 95%", "motion": "stretches Cr–O"}, {"frequency_cm-1": 515, "symmetry": "Au (∥ b)", "relative_intensity": 3, "raman_active": false, "kinetic_energy": "O 92%", "motion": "stretches Cr–O"}, {"frequency_cm-1": 527, "symmetry": "Bg", "relative_intensity": null, "raman_active": true, "kinetic_energy": "O 92%", "motion": "stretches Cr–O"}, {"frequency_cm-1": 530, "symmetry": "Ag", "relative_intensity": null, "raman_active": true, "kinetic_energy": "O 99%", "motion": "stretches Cr–O"}, {"frequency_cm-1": 535, "symmetry": "Bu (⊥ b)", "relative_intensity": 38, "raman_active": false, "kinetic_energy": "O 93%", "motion": "stretches Cr–O"}, {"frequency_cm-1": 551, "symmetry": "Ag", "relative_intensity": null, "raman_active": true, "kinetic_energy": "O 94%", "motion": "stretches Cr–O"}, {"frequency_cm-1": 553, "symmetry": "Au (∥ b)", "relative_intensity": 16, "raman_active": false, "kinetic_energy": "O 93%", "motion": "stretches Cr–O"}, {"frequency_cm-1": 563, "symmetry": "Bg", "relative_intensity": null, "raman_active": true, "kinetic_energy": "O 99%", "motion": "stretches Cr–O"}, {"frequency_cm-1": 566, "symmetry": "Bu (⊥ b)", "relative_intensity": 24, "raman_active": false, "kinetic_energy": "O 91%", "motion": "stretches Cr–O"}, {"frequency_cm-1": 672, "symmetry": "Bg", "relative_intensity": null, "raman_active": true, "kinetic_energy": "O 92%", "motion": "stretches Cr–O"}, {"frequency_cm-1": 675, "symmetry": "Au (∥ b)", "relative_intensity": 0, "raman_active": false, "kinetic_energy": "O 91%", "motion": "stretches Cr–O"}, {"frequency_cm-1": 692, "symmetry": "Ag", "relative_intensity": null, "raman_active": true, "kinetic_energy": "O 100%", "motion": "stretches Cr–O"}]}, "structure": {"cell": {"a": 9.49, "b": 5.506, "c": 9.626, "beta": 108.71}, "sites": [["Bi", "8f", 0.1333, 0.2098, 0.6308], ["Cr", "4c", 0.25, 0.25, 0], ["Cr", "4e", 0, 0.2391, 0.25], ["O", "8f", 0.0861, 0.1968, 0.0863], ["O", "8f", 0.1449, 0.0238, 0.8419], ["O", "8f", 0.1543, 0.4718, 0.3668]], "relaxed_in": "r²SCAN+U (U = 1 eV on Cr)", "starting_structure": "a measured one from the Crystallography Open Database"}, "ground_state": {"method": "r²SCAN+U", "program": "dft", "energy_above_hull_meV_per_atom": 20, "magnetic_order": "antiferromagnetic"}, "notes_on_the_results": {"notes": ["Those differ slightly, which adds to the error of any difference between the runs, and can by itself fail a check.", "The field's k-mesh was a little too coarse. So HSE06's response is corrected by half of the change that PBEsol+U shows from that mesh to a converged one, since HSE06's electronic permittivity changed by about that share in our tests. Uncorrected, the mean electronic permittivity is 5.98. In our tests HSE06's electronic permittivity was 5% below the measured one in MnO, and 7 to 25% below PBEsol+U's in four oxides.", "The second strongest line, at 379 cm⁻¹, is 92% as strong as the strongest, so a small error could make them change places.", "The Born charges, as means over directions and each element's atoms, are 4.62 for Bi, 3.53 for Cr and −2.72 for O. A line's dipole needn't follow from the mean Born charges, since their principal values run from 2.76 to 4.10 for Cr and from −3.35 to −2.11 for O.", "The remaining notes are on the crystal's structure and ground state.", "The ground state's band edges weren't searched for again with spin–orbit coupling, so its gap with that may be too wide."]}, "run_times": {"this_property": ["r²SCAN+U finite-difference Γ-point phonons with their ground state (40 atoms, 32 k-points, spin-polarised): 15 min on 16 vCPUs (AMD EPYC).", "r²SCAN+U single point with Berry-phase polarisation, 31 runs (40 atoms, 54 k-points, spin-polarised): 24 to 81 s each on 16 vCPUs (AMD EPYC), summing to 35 min.", "HSE06 single point (40 atoms, 12 k-points, spin-polarised): 83 s on 16 vCPUs (AMD EPYC).", "HSE06 DFPT permittivity and Born charges with their ground state (40 atoms, 12 k-points, spin-polarised): 68 min on 32 vCPUs (AMD EPYC).", "PBEsol+U single point (40 atoms, 24 k-points, spin-polarised): 20 s on 16 vCPUs (AMD EPYC).", "PBEsol+U single point (40 atoms, 80 k-points, spin-polarised): 22 s on 16 vCPUs (AMD EPYC).", "PBEsol+U single point with band energies, 3 runs (40 atoms, 80 k-points, spin-polarised): from 31 s (bands at 10 k-points) to 69 s (bands at 73 k-points) on 16 vCPUs (AMD EPYC), summing to 2.3 min.", "PBEsol+U DFPT permittivity and Born charges with their ground state (40 atoms, 12 k-points, spin-polarised): 5.6 min on 16 vCPUs (AMD EPYC).", "PBEsol+U DFPT permittivity and Born charges with their ground state (40 atoms, 32 k-points, further k-points of its own for the field's response, spin-polarised): 3.3 min on 16 vCPUs (AMD EPYC).", "Together these used 53 vCPU-hours."]}}